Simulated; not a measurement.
{"material": "CdI₂-type ZnCl₂ on GaS, antiparallel", "series": ["One layer on GaS, antiparallel, on a common lattice: the upper layer changes", "CdI₂-type ZnCl₂ on one layer, antiparallel, on a common lattice: the lower layer changes"], "method": "Plane-wave PAW DFT in VASP, with static nuclei and a dipole correction, for a free-standing stack. It's relaxed in r²SCAN+rVV10 at 480 eV and 12×12 k-points, and again in each of rev-vdW-DF2, optB86b-vdW and LDA, on that method's own lattice. The layers are strained to one lattice, at which their tensions cancel, so there is no moiré. HSE06-D3(BJ) gives single points on the r²SCAN+rVV10 structures, at 350 eV and 9×9 k-points. Levels are generalised Kohn–Sham ones, on the mesh and the lines of symmetry, or for HSE06 on its mesh and at the main method's edges and valleys. Spin–orbit coupling is left out unless it's named, and starts with spin were tried in r²SCAN+rVV10. Each layer's type of structure is assumed, and it may never have been made in that form. The whole upper layer is shifted along the cell's long diagonal, and at each shift only its mean place in the plane is held. Each stacking keeps its symmetry, which in the hollows is threefold. Barriers and stresses are read from a Fourier series through those energies and slopes. Real bilayers switch by moving their walls, so the barrier gives no coercive field. The FFT grids are set by hand, so that compared runs share them, and VASP warns wherever one is under its accurate size.", "definitions": "In the eclipsed stacking the facing anions lie over each other, and the hollow ones are a third and two thirds of the cell's long diagonal from it. A stacking's letters are its planes' sites from the bottom, with capitals for the anions and a space between layers. Two layers are parallel if the sites run the same way from the first plane of each to its second. The binding energy is against the layers alone on the same lattice, per area of one interface, and a spacing is between the facing planes of atoms. The potential's step is the electrostatic potential in the vacuum above less that below, and so is positive where the dipole points up. An electron's vacuum level is that much higher below than above. The polarisation is the dipole per area, which is ε₀ times the step. The moved electrons are those that cross the middle of a gap as the layers are put together.", "known_errors": ["Against measurements, r²SCAN+rVV10's mean absolute error, as a share of their mean, is 16% for the steps of BN's and four dichalcogenides' parallel stacks of 2 to 6 layers (chiefly Wang et al., arXiv:2108.07659, and Cao et al., arXiv:2407.20303; 14 values, mostly too low; 18% in changes between like cases, with 13 of 16 the right way; mark met); 2.8% for a BN bilayer's steps up to 1.7 GPa (arXiv:2609.30491; 5 values, mostly too high; 13% in changes between like cases, with 10 of 10 the right way; mark met); 6% for the splittings at K between the layers of WSe₂ (2 values; 36% in changes between like cases, with 1 of 1 the right way; mark met); 7% for bilayers' shear modes (10 values, mostly too low; 29% in changes between like cases, with 4 of 4 the right way; mark met); 6% for their breathing modes (7 values, mostly too low; 48% in changes between like cases, with 5 of 5 the right way; mark met); 51% for a shear wall's width in WS₂ (Weston et al., arXiv:1911.12664, who don't define it; 1 value, too high; mark missed); 0.3% for hexagonal layers' lattice constants, against their bulk crystals' (11 values, mostly too high; 2.2% in changes between like cases, with 53 of 53 the right way; mark met); 1.6% for the distances between layers' middles, against their bulk crystals' (13 values, mostly too high; 3.4% in changes between like cases, with 67 of 67 the right way; mark met). The marks are our own, and were set beforehand.", "Barriers and binding energies weren't checked against measurements. In an early sample of these bilayers, the bridge's energy differs from the RPA's by 6% (40 cases, and 30% at worst) in r²SCAN+rVV10, and by 77% (40 cases, mostly above, and 124% at worst) in HSE06-D3(BJ). Neither the RPA nor HSE06-D3(BJ) has its own spacings, on which that energy depends steeply.", "The LDA has no long-range dispersion. Its binding energies in an early sample of bilayers differ from r²SCAN+rVV10's by 34% (144 cases, mostly below, and 50% at worst).", "In an early sample, Quantum ESPRESSO differs from VASP by 7% (47 cases, mostly below, and at worst −9.9 against +1.9 mV) in the step, and 11% (56 cases, mostly below, and 18% at worst) in the bridge's energy. Each such percentage is the sum of the differences' sizes over the sum of the values'. A later case can differ by more than the sample's worst.", "A Janus layer's own step differs between the codes through Quantum ESPRESSO's potentials, which were made for PBE. In one MoSSe layer its step is 11% under VASP's with PseudoDojo's and 5% over with SG15's, while harder potentials move VASP's by under 2%.", "Band edges and gaps weren't checked against measurements. These methods' gaps, HSE06's included, are usually under a free layer's quasiparticle gap."], "layers_from_the_bottom": [{"layer": "GaS", "structure": "of GaSe's type", "r²SCAN+rVV10": {"own_lattice_constant_A": 3.576, "strain_percent": -0.49, "size_of_its_own_step_V": 0.0}}, {"layer": "CdI₂-type ZnCl₂", "structure": "octahedral (T)", "r²SCAN+rVV10": {"own_lattice_constant_A": 3.526, "strain_percent": 0.92, "size_of_its_own_step_V": 0.0}}], "symmetry": "The two hollow stackings aren't related by symmetry, so they can differ in energy, and their dipoles needn't be opposite.", "lattice_constant_A": {"r²SCAN+rVV10": 3.559, "rev-vdW-DF2": 3.582, "optB86b-vdW": 3.573, "LDA": 3.508}, "binding_energy_in_the_lower_hollow_meV_per_A2": {"r²SCAN+rVV10": 13.78, "LDA": 7.56}, "stackings": {"first hollow": {"sites": "AbbA BaC", "spacing_A": {"r²SCAN+rVV10": 3.168, "rev-vdW-DF2": 3.132, "optB86b-vdW": 3.129, "LDA": 3.031}, "potential's_step_mV": {"r²SCAN+rVV10": 72.0, "rev-vdW-DF2": 70.5, "optB86b-vdW": 74.1, "LDA": 91.6, "HSE06-D3(BJ)": 68.1}, "upward_force_left_on_the_upper_layer_eV_per_A_per_cell": {"HSE06-D3(BJ)": -0.036}, "electrons_moved_up_1e12_per_cm2": {"r²SCAN+rVV10": [-1.81]}, "shear_mode_of_rigid_layers_per_cm": {"r²SCAN+rVV10": 16.5, "rev-vdW-DF2": 16.0, "optB86b-vdW": 16.2, "LDA": 16.5}, "breathing_mode_of_rigid_layers_per_cm": {"r²SCAN+rVV10": 33.6, "rev-vdW-DF2": 33.8, "optB86b-vdW": 34.3, "LDA": 33.5}, "gap_eV": {"r²SCAN+rVV10": 2.795, "rev-vdW-DF2": 2.484, "rev-vdW-DF2 with spin–orbit coupling": 2.482, "optB86b-vdW": 2.533, "LDA": 2.469, "HSE06": 3.276}, "valence_and_conduction_edges_against_the_vacuum_above_eV": {"r²SCAN+rVV10": [-6.42, -3.625], "rev-vdW-DF2": [-6.369, -3.885], "rev-vdW-DF2 with spin–orbit coupling": [-6.367, -3.885], "optB86b-vdW": [-6.342, -3.809], "LDA": [-6.337, -3.868], "HSE06": [-6.744, -3.469]}, "their_places": {"r²SCAN+rVV10": ["0.27 of the way from Γ to K, with 97% and 3% on the layers from the bottom", "M, with 99% and 1% on the layers from the bottom"], "rev-vdW-DF2 with spin–orbit coupling": ["0.27 of the way from Γ to K, with 96% and 4% on the layers from the bottom", "Γ, with 76% and 24% on the layers from the bottom"], "HSE06": ["0.27 of the way from Γ to K, with 97% and 3% on the layers from the bottom", "M, with 99% and 1% on the layers from the bottom"]}}, "second hollow": {"sites": "AbbA CbA", "energy_over_the_first_hollow_meV_per_cell": {"r²SCAN+rVV10": 1.84, "rev-vdW-DF2": -0.67, "optB86b-vdW": -0.66, "LDA": 1.58, "HSE06-D3(BJ)": -0.77}, "spacing_A": {"r²SCAN+rVV10": 3.16, "rev-vdW-DF2": 3.109, "optB86b-vdW": 3.107, "LDA": 3.008}, "potential's_step_mV": {"r²SCAN+rVV10": 83.5, "rev-vdW-DF2": 83.1, "optB86b-vdW": 86.2, "LDA": 109.3, "HSE06-D3(BJ)": 78.0}, "upward_force_left_on_the_upper_layer_eV_per_A_per_cell": {"HSE06-D3(BJ)": -0.04}, "electrons_moved_up_1e12_per_cm2": {"r²SCAN+rVV10": [-2.11]}, "shear_mode_of_rigid_layers_per_cm": {"r²SCAN+rVV10": 16.3, "rev-vdW-DF2": 16.6, "optB86b-vdW": 16.9, "LDA": 16.7}, "breathing_mode_of_rigid_layers_per_cm": {"r²SCAN+rVV10": 32.2, "rev-vdW-DF2": 32.4, "optB86b-vdW": 33.0, "LDA": 31.7}, "gap_eV": {"r²SCAN+rVV10": 2.765, "rev-vdW-DF2": 2.461, "rev-vdW-DF2 with spin–orbit coupling": 2.458, "optB86b-vdW": 2.49, "LDA": 2.418, "HSE06": 3.251}, "valence_and_conduction_edges_against_the_vacuum_above_eV": {"r²SCAN+rVV10": [-6.406, -3.641], "rev-vdW-DF2": [-6.352, -3.891], "rev-vdW-DF2 with spin–orbit coupling": [-6.349, -3.891], "optB86b-vdW": [-6.326, -3.836], "LDA": [-6.313, -3.895], "HSE06": [-6.732, -3.481]}, "their_places": {"r²SCAN+rVV10": ["0.27 of the way from Γ to K, with 97% and 3% on the layers from the bottom", "M, with 95% and 5% on the layers from the bottom"], "rev-vdW-DF2 with spin–orbit coupling": ["0.27 of the way from Γ to K, with 96% and 4% on the layers from the bottom", "M, with 87% and 13% on the layers from the bottom"], "HSE06": ["0.27 of the way from Γ to K, with 97% and 3% on the layers from the bottom", "M, with 97% and 3% on the layers from the bottom"]}}, "bridge": {"sites": "midway between the hollows", "energy_over_the_first_hollow_meV_per_cell": {"r²SCAN+rVV10": 11.92, "LDA": 10.82, "HSE06-D3(BJ)": 12.5}, "spacing_A": {"r²SCAN+rVV10": 3.259, "LDA": 3.136}, "potential's_step_mV": {"r²SCAN+rVV10": 66.8, "LDA": 85.1, "HSE06-D3(BJ)": 63.6}, "upward_force_left_on_the_upper_layer_eV_per_A_per_cell": {"HSE06-D3(BJ)": -0.037}}, "eclipsed": {"sites": "AbbA AcB", "energy_over_the_first_hollow_meV_per_cell": {"r²SCAN+rVV10": 54.36, "rev-vdW-DF2": 51.64, "optB86b-vdW": 55.17, "LDA": 41.71, "HSE06-D3(BJ)": 65.55}, "spacing_A": {"r²SCAN+rVV10": 3.737, "rev-vdW-DF2": 3.673, "optB86b-vdW": 3.658, "LDA": 3.64}, "potential's_step_mV": {"r²SCAN+rVV10": 26.6, "rev-vdW-DF2": 32.6, "optB86b-vdW": 38.2, "LDA": 35.2, "HSE06-D3(BJ)": 29.4}, "upward_force_left_on_the_upper_layer_eV_per_A_per_cell": {"HSE06-D3(BJ)": -0.043}}}, "sliding_between_the_hollows": {"change_in_the_step_from_the_first_to_the_second_mV": {"r²SCAN+rVV10": 11.5, "rev-vdW-DF2": 12.6, "optB86b-vdW": 12.1, "LDA": 17.7, "HSE06-D3(BJ)": 9.9}, "half_the_change_in_polarisation_pC_per_m": {"r²SCAN+rVV10": 0.051, "rev-vdW-DF2": 0.056, "optB86b-vdW": 0.054, "LDA": 0.079, "HSE06-D3(BJ)": 0.044}, "methods_agree_on_that_change's_sign": "yes", "methods_agree_on_the_lower_hollow": "no", "barrier_from_the_lower_hollow_meV_per_cell": {"r²SCAN+rVV10": 11.92, "LDA": 10.85}, "barrier_from_the_lower_hollow_meV_per_A2": {"r²SCAN+rVV10": 1.087, "LDA": 1.018}, "barrier_from_the_higher_hollow_meV_per_cell": {"r²SCAN+rVV10": 10.08, "LDA": 9.27}, "largest_shear_stress_out_of_the_lower_hollow_MPa": {"r²SCAN+rVV10": 263.0, "rev-vdW-DF2": 248.0, "optB86b-vdW": 257.0, "LDA": 246.0}}, "r²SCAN+rVV10_along_the_long_diagonal": {"shift_from_the_eclipsed_stacking_A": [0.0, 1.027, 2.055, 2.568, 3.082, 3.596, 4.109, 5.137], "energy_meV_per_cell": [54.36, 33.86, 0.0, 6.51, 11.92, 7.84, 1.84, 34.4], "spacing_A": [3.737, 3.484, 3.168, 3.211, 3.259, 3.209, 3.16, 3.484], "potential's_step_mV": [26.6, 44.3, 72.0, 67.8, 66.8, 73.2, 83.5, 45.5]}, "r²SCAN+rVV10_structure_in_the_first_hollow": {"cell_A": [[3.082, -1.7794, 0.0], [3.082, 1.7794, 0.0], [0.0, 0.0, 25.0]], "fractional_positions": {"S": "0.0000 0.0000 0.2909; 0.0000 0.0000 0.4752", "Ga": "0.3333 0.3333 0.3343; 0.3333 0.3333 0.4318", "Cl": "0.3333 0.3333 0.6019; 0.6667 0.6667 0.7104", "Zn": "0.0000 0.0000 0.6561"}}, "run_times": ["r²SCAN+rVV10 relaxation in VASP, 10 runs (3 to 4 atoms): 83 to 464 s each on 8 vCPUs (AMD EPYC).", "r²SCAN+rVV10 relaxation in VASP, 10 runs (4 to 7 atoms): 309 to 2,646 s each on 16 vCPUs (AMD EPYC, Intel Xeon).", "r²SCAN+rVV10 single point and bands in VASP, 2 runs (7 atoms): 187 to 268 s each on 32 vCPUs (AMD EPYC).", "r²SCAN+rVV10 single points in VASP, 2 runs (7 atoms): 801 to 1,574 s each on 16 vCPUs (AMD EPYC, Intel Xeon).", "rev-vdW-DF2 relaxation in VASP, 13 runs (3 to 7 atoms): 44 to 679 s each on 8 vCPUs (AMD EPYC, Intel Xeon).", "rev-vdW-DF2 relaxation in VASP, 5 runs (7 atoms): 311 to 777 s each on 16 vCPUs (AMD EPYC, Intel Xeon).", "rev-vdW-DF2 single point and bands in VASP, 2 runs (7 atoms): 186 to 192 s each on 16 vCPUs (AMD EPYC).", "rev-vdW-DF2 single point and bands with spin–orbit coupling in VASP, 2 runs (7 atoms): 768 to 778 s each on 32 vCPUs (AMD EPYC).", "rev-vdW-DF2 single points in VASP, 2 runs (7 atoms): 468 to 606 s each on 8 vCPUs (AMD EPYC).", "optB86b-vdW relaxation in VASP, 13 runs (3 to 7 atoms): 52 to 516 s each on 8 vCPUs (AMD EPYC, Intel Xeon).", "optB86b-vdW relaxation in VASP, 5 runs (7 atoms): 327 to 460 s each on 16 vCPUs (AMD EPYC).", "optB86b-vdW single point and bands in VASP, 2 runs (7 atoms): 191 to 273 s each on 16 vCPUs (AMD EPYC).", "optB86b-vdW single points in VASP, 2 runs (7 atoms): 643 to 645 s each on 8 vCPUs (AMD EPYC, Intel Xeon).", "LDA relaxation in VASP, 13 runs (3 to 7 atoms): 37 to 366 s each on 8 vCPUs (AMD EPYC, Intel Xeon).", "LDA relaxation in VASP, 5 runs (7 atoms): 185 to 398 s each on 16 vCPUs (AMD EPYC, Intel Xeon).", "LDA single point and bands in VASP, 2 runs (7 atoms): 145 to 160 s each on 16 vCPUs (AMD EPYC, Intel Xeon).", "LDA single points in VASP, 2 runs (7 atoms): 347 to 582 s each on 8 vCPUs (AMD EPYC).", "HSE06-D3(BJ) single point in VASP, 4 runs (7 atoms): 1,541 to 3,226 s each on 32 vCPUs (AMD EPYC).", "r²SCAN+rVV10 single points with spin in VASP, 2 runs (7 atoms): 711 to 1,182 s each on 16 vCPUs (AMD EPYC).", "r²SCAN+rVV10 single points of the layers, together and alone, in VASP, 2 runs (7 atoms): 279 to 412 s each on 16 vCPUs (AMD EPYC, Intel Xeon).", "r²SCAN+rVV10 relaxation in VASP (7 atoms): 575 s on 32 vCPUs (Intel Xeon)."]}